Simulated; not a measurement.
{"formula": "Mg2Pt3Sn2", "space_group": "R3m", "property": "relaxed structure and formation energy", "method": {"name": "r²SCAN", "program": "our DFT code", "known_error": "On alloys and other crystals with few anions or none in our tests, it missed measured formation enthalpies by 0.05 eV per atom and volumes by 1.5% on average. Its competing phases and elements may have used any of our builds. Put on one zero, their energies agreed within 0.13 meV per atom in nine of ten, but about one magnetic run in fifty ended in another state."}, "notes": ["A learned potential took the relaxation's first steps, and DFT finished it. No distortion of lower symmetry was looked for, except any that an order of spins or orbitals brings, so the crystal may be unstable against one.", "The values with spin–orbit coupling rest on a further run, with no atom moved. All the others leave it out. In our tests on six compounds, our DFT code and VASP differed by 0.01 eV per atom on average in the coupling's effect on the formation energy.", "The hull is built from a list of measured and predicted phases of these elements, in the same method. Most of those were relaxed by a learned potential and then loosely by DFT, which in a few left the potential's cell as it was.", "In our tests the cohesive energies of 22 transition metals missed by 0.4 eV per atom on average, and a compound carries its elements' errors in proportion.", "The states at the Fermi level are averaged over about 0.1 eV.", "A label such as Mg1 counts that element's sites, in the structure's order.", "The formation energy is relative to hcp Mg, fcc Pt and grey Sn.", "Our list of phases has no other structure of this formula, so none was compared.", "r²SCAN puts grey tin, the reference for Sn, about 0.1 eV per atom too far below white tin, the metal (against the real difference in Mehl et al., arXiv:2010.07168). So a metal's formation energy can be about 0.1 eV too high for each Sn atom, as our fit to measured intermetallics also finds, with a wide scatter. That changes its energy above the hull only where elemental Sn is a competing phase."], "caution": "Some of these results are doubtful; see the notes after them.", "structure": {"cell": {"a": 4.511, "c": 22.011}, "sites": [["Mg", "3a", 0, 0, 0], ["Mg", "3a", 0, 0, 0.4924], ["Pt", "3a", 0, 0, 0.1224], ["Pt", "3a", 0, 0, 0.6214], ["Pt", "3a", 0, 0, 0.8707], ["Sn", "3a", 0, 0, 0.2496], ["Sn", "3a", 0, 0, 0.7438]], "relaxed_in": "r²SCAN", "before_relaxation": {"source": "a calculated one from the Open Quantum Materials Database", "space_group": "R3m", "cell": {"a": 4.555, "c": 22.206}, "sites": [["Mg", "3a", 0, 0, 0], ["Mg", "3a", 0, 0, 0.4918], ["Pt", "3a", 0, 0, 0.1218], ["Pt", "3a", 0, 0, 0.6213], ["Pt", "3a", 0, 0, 0.871], ["Sn", "3a", 0, 0, 0.2498], ["Sn", "3a", 0, 0, 0.7437]]}}, "values": {"formation_energy_eV_per_atom": -0.705, "energy_above_hull_meV_per_atom": 42, "cohesive_energy_eV_per_atom": 4.56, "band_gap_eV": 0.0, "states_at_fermi_level_per_eV_per_atom": 0.38, "unenhanced_sommerfeld_coefficient_mJ_per_K2_per_mol_of_atoms": 0.89, "density_g_per_cm3": 11.19, "volume_Å3_per_atom": 18.47, "magnetic_order": "none", "formation_energy_with_spin_orbit_eV_per_atom": -0.668, "band_gap_with_spin_orbit_eV": 0.0, "states_at_fermi_level_with_spin_orbit_per_eV_per_atom": 0.39, "dimensions_of_bonding": 3, "is_polar": true, "nearest_neighbours_Å": {"Mg–Pt": 2.69, "Pt–Sn": 2.7}, "neighbours": {"Mg1": "5 Pt (1 at 2.69, 3 at 2.79 and 1 at 2.85 Å) and 6 Sn (3 at 3.11 and 3 at 3.19 Å)", "Mg2": "7 Pt (3 at 2.73, 3 at 2.79 and 1 at 2.84 Å) and 3 Sn at 3.17 Å [3 more Sn at 3.28 Å]", "Pt1": "4 Mg (1 at 2.69 and 3 at 2.73 Å), 4 Sn (3 at 2.79 and 1 at 2.80 Å) and 3 Pt at 3.16 Å", "Pt2": "4 Sn (1 at 2.70 and 3 at 2.74 Å), 4 Mg (3 at 2.79 and 1 at 2.84 Å) and 3 Pt at 3.19 Å", "Pt3": "4 Mg (3 at 2.79 and 1 at 2.85 Å), 4 Sn at 2.79 Å and 6 Pt (3 at 3.16 and 3 at 3.19 Å)", "Sn1": "7 Pt (3 at 2.74, 3 at 2.79 and 1 at 2.80 Å) and 6 Mg (3 at 3.19 and 3 at 3.28 Å)", "Sn2": "5 Pt (1 at 2.70 and 4 at 2.79 Å) and 6 Mg (3 at 3.11 and 3 at 3.17 Å)"}, "lowest_mixture_of_other_formulas": [{"formula": "MgPtSn", "space_group": "F-43m", "share_of_atoms": 0.429, "formation_energy_eV_per_atom": -0.731, "structure_is_from": "OQMD"}, {"formula": "MgPt", "space_group": "P4/mmm", "share_of_atoms": 0.286, "formation_energy_eV_per_atom": -0.912, "structure_is_by_analogy": true}, {"formula": "PtSn", "space_group": "P6_3/mmc", "share_of_atoms": 0.286, "formation_energy_eV_per_atom": -0.607, "structure_is_from": "the Materials Project"}], "energy_above_that_mixture_meV_per_atom": 42}, "notes_on_the_results": {"notes": ["In a separate calculation of its elastic constants at 0 K, a strain lowered the structure's energy, so it came out mechanically unstable. These values are for it undistorted.", "The relaxed crystal is itself among the listed phases, one from OQMD.", "No lower state came from starting with parallel spins."]}, "run_times": {"relaxation_and_ground_state": ["The learned potential PET-MAD, first guess at the structure, which DFT may not use (7 atoms): 13 s on 4 vCPUs (AMD EPYC).", "Our DFT code, r²SCAN single point, 5 runs (7 atoms): from 8 s (256 k-points, light settings) to 18 s (864 k-points) on 4 vCPUs (AMD EPYC), summing to 59 s.", "Our DFT code, r²SCAN relaxation (7 atoms, 320 k-points, 5 steps): 18 s on 4 vCPUs (AMD EPYC).", "Our DFT code, r²SCAN single point with band energies (7 atoms, 392 k-points, bands at 180 k-points): 31 s on 4 vCPUs (AMD EPYC).", "Our DFT code, r²SCAN single point with density of states (7 atoms, 196 k-points, 1,568-point k-mesh for the density of states): 21 s on 4 vCPUs (AMD EPYC).", "Our DFT code, r²SCAN+SOC single point with density of states (7 atoms, 196 k-points, 1,568-point k-mesh for the density of states): 19 s on 16 vCPUs (AMD EPYC).", "Together these used 15 vCPU-minutes."]}}